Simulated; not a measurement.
{"formula": "K3Sc2USe6", "space_group": "C2/m", "property": "magnetic ground state among collinear orders", "method": {"name": "r²SCAN+rVV10", "program": "dft", "known_error": "On compounds of Ce, Yb and the actinides in our tests, it told rightly whether a magnet has a net moment or is an antiferromagnet in 29 of 41, and gave moments to 30 of 43 that have no magnetic order. Its competing phases and elements may have used any of our builds. Put on one zero, their energies agreed within 0.13 meV per atom in nine of ten, but about one magnetic run in fifty ended in another state."}, "notes": ["The moments are spins alone, and a site's is that within a sphere whose radius is about 0.4 of its atom's shortest bond.", "A partly filled 5f shell has several states in r²SCAN, and a calculation can end in one that is up to 0.1 eV per atom above the lowest, with another gap and another ranking of the magnetic orders.", "The moments on uranium are the spins alone, without the orbital moment, which opposes the spin and is usually as large or larger. The real moments on uranium, and their order, may be quite different, or they may vanish.", "r²SCAN puts the filled 5f levels of uranium too high and the empty ones too low, so the real gap may be much wider than r²SCAN's."], "caution": "Some of these results are doubtful; see the notes after them.", "values": {"magnetic_order": "antiferromagnetic", "kind_of_order_is_decided_in_this_method": false, "net_moment_μB_per_formula_unit": 0.0, "site_moments_μB": {"U": [2.59, -2.59]}}, "structure": {"cell": {"a": 7.081, "b": 12.268, "c": 7.906, "beta": 107.45}, "sites": [["K", "2a", 0, 0, 0], ["K", "4g", 0, 0.3373, 0], ["Sc", "4h", 0, 0.1672, 0.5], ["U", "2d", 0, 0.5, 0.5], ["Se", "4i", 0.2159, 0, 0.7015], ["Se", "8j", 0.2435, 0.3243, 0.7028]], "relaxed_in": "r²SCAN+rVV10", "starting_structure": "a calculated one from the Alexandria database"}, "ground_state": {"method": "r²SCAN+rVV10", "program": "dft", "energy_above_hull_meV_per_atom": 13}, "notes_on_the_results": {"notes": ["By their coarse meshes of k-points, the list's energies can be several meV off.", "The magnetic order is undecided, since the lowest states are too close to rank with confidence. One of them has a net moment of 3.0 μB per formula unit, and the values are for another. Spins are opposed in 2/3 of the U–U pairs at 7.08 Å and in all at 7.91 Å. The spins form alternating (1 1 −1) layers, 5.4 Å apart. With its spins parallel, the net moment is 3.00 μB per formula unit, which counts the spin outside the spheres too.", "This is the lowest state found from eight collinear starts. The list's distances and energies, per U, are from rougher runs with fewer k-points, on the structure relaxed from parallel spins. With the full k-points, and relaxed only where that promised a gain, this state lies 0.7 meV per U below parallel spins. Relaxing this order promised next to no gain, so its structure is the one to which the parallel start relaxed. The gap depends on the order: in r²SCAN+rVV10 and on the same k-points, another state, with a net moment of 3.0 μB per formula unit, has no gap. The list leaves out further states, from +31 up.", "Its bands and formation energy have no values with spin–orbit coupling, since the further runs for that didn't find the crystal's gap again, even without the coupling.", "The sizes of their spin moments in μB with the coupling, and in brackets without it, are: U 2.44 (2.62)."]}}